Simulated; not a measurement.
{"formula": "KAgB2Cl8", "space_group": "R-3", "property": "spin–orbit splittings at the band edges", "method": {"name": "r²SCAN with spin–orbit coupling", "program": "dft", "known_error": "In our tests on 11 semiconductors with no atom heavier than tellurium, r²SCAN's split-off energies were typically 5% under the measured ones (in Carrier and Wei, arXiv:cond-mat/0403409), while its gaps are usually too narrow, and its spin splittings have had only one test against measurement (Sakano et al., arXiv:1205.3005)."}, "notes": ["The bands, and so the gap, were made self-consistent with spin–orbit coupling, with no atom moved.", "The crystal has an inversion, which with time reversal keeps every level twofold, so no band's spins are split.", "Coordinates of k are in the reciprocal axes of the conventional cell.", "The remaining notes are on the crystal's structure and ground state.", "r²SCAN puts Cu's and Ag's filled d levels too high, so such a compound's gap is typically 1 to 2 eV too narrow, and can close."], "structure": {"cell": {"a": 6.037, "c": 26.548}, "sites": [["K", "3a", 0, 0, 0], ["Ag", "3b", 0, 0, 0.5], ["B", "6c", 0, 0, 0.2521], ["Cl", "6c", 0, 0, 0.3218], ["Cl", "18f", 0.0205, 0.302, 0.7708]], "relaxed_in": "r²SCAN", "starting_structure": "a calculated one from the Alexandria database"}, "values": {"r²SCAN_gap_without_the_coupling_eV": 4.64, "r²SCAN_gap_with_the_coupling_eV": 4.62, "valence_top_at": "zone-boundary point k = (0.5, 0, 0.5)", "conduction_bottom_at": "Γ", "valence_spin_splitting_meV": 0, "valence_spin_splitting_coefficient_α_eV_Å": 0, "conduction_spin_splitting_meV": 0, "conduction_spin_splitting_coefficient_α_eV_Å": 0}, "ground_state": {"method": "r²SCAN", "program": "dft", "energy_above_hull_meV_per_atom": 17, "magnetic_order": "none"}, "notes_on_the_results": {"notes": ["Without the coupling, neither edge is a threefold level that lies clear of the other bands, so no split-off energy is given."]}, "run_times": {"this_property": ["r²SCAN+SOC single point with band energies (12 atoms, 32 k-points, with a search for the band edges over many further k-points): 10 s on 16 vCPUs (Intel Xeon)."]}}